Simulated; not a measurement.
{"formula": "Zn2Fe(PO4)2·4H2O", "space_group": "P2_1/c", "property": "relaxed structure and formation energy", "method": {"name": "r²SCAN+U (U = 2.5 eV on Fe)", "program": "dft", "known_error": "On oxides and halides with a U in our tests, it missed measured formation enthalpies by 0.03 eV per atom and volumes by 1% on average. Its competing phases and elements may have used any of our builds. Put on one zero, their energies agreed within 0.13 meV per atom in nine of ten, but about one magnetic run in fifty ended in another state."}, "notes": ["The hull is built from a list of measured and predicted phases of these elements, in the same method. Most of those were relaxed by a learned potential and then loosely by DFT, which in a few left the potential's cell as it was.", "The energies of the metals with a U, and of O₂, F₂ and Cl₂, each have a shift that is fitted to measured formation enthalpies.", "The formation energy leaves out zero-point energy, which matters with so much hydrogen.", "A label such as H1 counts that element's sites, in the structure's order.", "Our list of phases has no other structure of this formula, so none was compared.", "In our tests on oxides, the gap in r²SCAN with a U missed measured ones by 0.5 eV on average, and was about as often too wide as too narrow.", "r²SCAN+U can choose the wrong magnetic order, or give one to a crystal that really has none."], "caution": "Some of these results are doubtful; see the notes after them.", "structure": {"cell": {"a": 10.266, "b": 5.076, "c": 10.583, "beta": 120.8}, "sites": [["Zn", "4e", 0.5019, 0.1868, 0.1469], ["Fe", "2a", 0, 0, 0], ["H", "4e", 0.0481, 0.2077, 0.2986], ["H", "4e", 0.0593, 0.5444, 0.1632], ["H", "4e", 0.169, 0.6053, 0.9827], ["H", "4e", 0.2401, 0.6277, 0.468], ["P", "4e", 0.3105, 0.2077, 0.3106], ["O", "4e", 0.0164, 0.1872, 0.371], ["O", "4e", 0.1422, 0.2358, 0.1907], ["O", "4e", 0.185, 0.7104, 0.5107], ["O", "4e", 0.3378, 0.1328, 0.9459], ["O", "4e", 0.351, 0.5802, 0.8479], ["O", "4e", 0.4145, 0.1609, 0.759]], "relaxed_in": "r²SCAN+U (U = 2.5 eV on Fe)", "before_relaxation": {"source": "a calculated one from the Materials Project", "space_group": "P2_1/c", "cell": {"a": 10.444, "b": 5.126, "c": 10.74, "beta": 120.5}, "sites": [["Zn", "4e", 0.5, 0.1946, 0.1439], ["Fe", "2a", 0, 0, 0], ["H", "4e", 0.0451, 0.2163, 0.2966], ["H", "4e", 0.059, 0.5499, 0.1624], ["H", "4e", 0.182, 0.6118, 0.9911], ["H", "4e", 0.2396, 0.6126, 0.4661], ["P", "4e", 0.3091, 0.216, 0.3078], ["O", "4e", 0.0123, 0.1988, 0.368], ["O", "4e", 0.1427, 0.2459, 0.1912], ["O", "4e", 0.183, 0.7003, 0.5062], ["O", "4e", 0.3379, 0.1285, 0.9446], ["O", "4e", 0.3502, 0.5715, 0.8435], ["O", "4e", 0.4121, 0.1498, 0.7563]]}}, "values": {"formation_energy_eV_per_atom": -1.681, "energy_above_hull_meV_per_atom": 4, "band_gap_eV": 3.03, "gap_is_direct": false, "least_direct_gap_eV": 3.13, "density_g_per_cm3": 3.15, "volume_Å3_per_atom": 9.47, "magnetic_order": "ferromagnetic", "kind_of_order_is_decided_in_this_method": false, "net_moment_μB_per_formula_unit": 4.0, "dimensions_of_bonding": 3, "is_polar": false, "nearest_neighbours_Å": {"H–O": 0.97, "P–O": 1.52, "Zn–O": 1.9, "Fe–O": 2.13}, "neighbours": {"Zn": "4 O at 1.90 to 1.99 Å [ZnO₄ tetrahedron, angles 105 to 114°]", "Fe": "6 O (2 at 2.13, 2 at 2.15 and 2 at 2.16 Å) [FeO₆ octahedron, angles 86 to 94°]", "H1": "1 O at 0.98 Å, facing 1 O at 1.84 Å (O–H···O 170°)", "H2 and H4": "1 O at 0.98 to 0.99 Å, facing 1 O at 1.74 to 1.75 Å (O–H···O 153 to 162°)", "H3": "1 O at 0.97 Å, facing 1 O at 2.04 Å (O–H···O 147°)", "P": "4 O (1 at 1.52, 2 at 1.54 and 1 at 1.58 Å)", "O1 and O3": "2 H at 0.97 to 0.99 Å (108 to 109° apart) and 1 Fe at 2.13 to 2.16 Å", "O2": "1 P at 1.54 Å and 1 Fe at 2.15 Å (P–O–Fe 131°)", "O4 and O5": "1 P at 1.52 to 1.54 Å and 1 Zn at 1.90 to 1.94 Å (P–O–Zn 126 to 136°)", "O6": "1 P at 1.58 Å and 2 Zn at 1.98 and 1.99 Å"}, "shortest_distances_of_other_pairs_Å": {"Zn–Zn": 3.36}, "lowest_mixture_of_other_formulas": [{"formula": "Zn3(PO4)2·4H2O", "space_group": "P-1", "share_of_atoms": 0.667, "formation_energy_eV_per_atom": -1.695, "structure_is_by_analogy": true}, {"formula": "Fe3(PO4)2·4H2O", "space_group": "P2_1/c", "share_of_atoms": 0.333, "formation_energy_eV_per_atom": -1.663, "structure_is_from": "the Materials Project"}], "energy_above_that_mixture_meV_per_atom": 4}, "measured": ["Measured: density 3.08 g/cm³ (phosphophyllite, specific gravity).", "Measured: density 3.1 g/cm³ (phosphophyllite)."], "notes_on_the_results": {"notes": ["DFT reaches this structure both by itself and after a learned potential has taken the relaxation's first steps. No distortion of lower symmetry was looked for, except any that an order of spins or orbitals brings, so the crystal may be unstable against one.", "The lowest orders that were compared lie within 1 meV per magnetic atom of each other, so in this method the crystal would order only below about 10 K, if at all, unless other pairs of spins couple more strongly.", "Through its 4 O, Zn shares corners with 2 Zn (Zn–O–Zn 116°) and 4 P. Through its 6 O, Fe shares corners with 2 P. Through its 4 O, P shares corners with 4 Zn and 1 Fe.", "The formation energy is relative to hcp Zn, Fe's fitted energy, H₂ molecules, black P (measured enthalpies usually start from red P or else from white P, which lies higher) and O₂'s fitted energy.", "The relaxed crystal is itself among the listed phases, one from the Materials Project, and the Materials Project or the COD lists a sample in its space group.", "The magnetic order is undecided, since the lowest states are too close to rank with confidence.", "Occupations of the d shells' natural orbitals, out of 1 for each spin, with U = 2.5 eV on Fe: Fe, majority 1.00 × 4, 0.99 and minority 0.99, 0.10, 0.08, 0.03, 0.02.", "The electrons with a U may settle in several states, and this is the lowest that a search found in this cell.", "The band gap runs from the top of the valence bands at the zone-boundary point k = (0.5, 0.5, 0) in the minority spin to the bottom of the conduction bands at Γ in the other. The least direct gap within one spin lies at Γ. Here k is in the reciprocal axes of the conventional cell."]}, "run_times": {"relaxation_and_ground_state": ["The learned potential PET-OMat, first guess at the structure, which DFT may not use (50 atoms): 19 s on 4 vCPUs (Intel Xeon).", "r²SCAN+U single point, 17 runs (spin-polarised): from 10 s (50 atoms, 12 k-points, light settings) to 2.6 min (100 atoms, 48 k-points) on 16 vCPUs (AMD EPYC), summing to 8.4 min.", "r²SCAN+U single point (50 atoms, 16 k-points, light settings): 13 s on 4 vCPUs (AMD EPYC).", "r²SCAN+U search for the lowest filling of the orbitals, 3 runs (50 atoms, 9 k-points, spin-polarised, light settings): 54 s to 1.8 min each on 4 vCPUs (AMD EPYC), summing to 4.5 min.", "r²SCAN+U relaxation, 2 runs (50 atoms, spin-polarised): 27 s (16 k-points, 7 steps) and 65 s (24 k-points, 9 steps) on 16 vCPUs (AMD EPYC).", "r²SCAN+U single point with band energies, 2 runs (50 atoms, 96 k-points, spin-polarised): 38 s (bands at 14 k-points) and 75 s (bands at 74 k-points) on 16 vCPUs (AMD EPYC).", "Together these used 3.5 vCPU-hours."]}}